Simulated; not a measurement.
{"formula": "Cu2ZrTe2S", "space_group": "C2/m", "property": "band gap", "method": {"name": "HSE06, without phonons or spin–orbit coupling, but for the values that name the coupling", "program": "dft", "known_error": "In our tests on nine compounds of Cu with an early transition metal, HSE06 was usually too wide, by 0.3 eV on average, and in two such oxides of Ag it was within 0.25."}, "notes": ["HSE06's band edges were sought on its k-mesh, at points where the ground state's bands lie at or near their edges, and where its own levels pointed to a narrower gap. So a place that symmetry doesn't fix is usually taken from those bands, and is only rough.", "The change that spin–orbit coupling makes to the gap is from HSE06 made self-consistent with it.", "Coordinates of k are in the reciprocal axes of the conventional cell.", "The remaining notes are on the crystal's structure and ground state.", "r²SCAN puts Cu's and Ag's filled d levels too high, so such a compound's gap is typically 0.6 to 1.1 eV too narrow, and can close."], "values": {"band_gap_eV": 0.15, "gap_type": "indirect", "valence_top_at": "Γ", "conduction_bottom_at": "zone-boundary point k = (0, 0, 0.5)", "least_direct_gap_eV": 0.49, "least_direct_gap_at": "near k = (0.58, 0, −0.01)", "band_gap_with_spin_orbit_eV": 0.08, "least_direct_gap_with_spin_orbit_eV": 0.42}, "structure": {"cell": {"a": 20.598, "b": 3.982, "c": 7.281, "beta": 104.36}, "sites": [["Cu", "4i", 0.0543, 0, 0.144], ["Cu", "4i", 0.2869, 0, 0.5823], ["Zr", "4i", 0.3568, 0, 0.9723], ["Te", "4i", 0.0662, 0, 0.7876], ["Te", "4i", 0.2515, 0, 0.2193], ["S", "4i", 0.402, 0, 0.6985]], "relaxed_in": "r²SCAN", "starting_structure": "a calculated one from the Open Quantum Materials Database"}, "ground_state": {"method": "r²SCAN", "program": "dft", "energy_above_hull_meV_per_atom": 40, "band_gap_eV": 0.0, "band_gap_with_spin_orbit_eV": 0.0, "magnetic_order": "none"}, "run_times": {"this_property": ["HSE06 single point with band energies, 9 runs (12 atoms): from 16 s (15 k-points, bands at 10 k-points) to 1.7 min (80 k-points, bands at 3 k-points) on 16 vCPUs, summing to 7.5 min.", "HSE06 single point, 3 runs (12 atoms): from 18 s (15 k-points) to 48 s (80 k-points) on 16 vCPUs (Intel Xeon), summing to 97 s.", "HSE06+SOC single point with band energies, 3 runs (12 atoms, 36 k-points): from 3.3 min (bands at 2 k-points) to 4.3 min (bands at 11 k-points) on 32 vCPUs (Intel Xeon), summing to 12 min.", "Together these used 8.6 vCPU-hours."]}}